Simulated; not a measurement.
{"formula": "Si3N4", "space_group": "P31c", "property": "a dopant's or impurity's charge states, levels and formation energy", "of": {"defect": "P on Si's site", "site": ["Si", "6c", 0.0863, 0.8328, 0.2922]}, "series": ["Guests on Si's site in Si3N4 (P31c)", "P on Si's site in different crystals"], "results": {"r²SCAN": {"method": {"name": "r²SCAN supercell at one k-point, searched from several starting structures in PBEsol, corrected for its size, and set against HSE06's band edges, with the energies of the states that are stable or nearly so from a larger supercell of 168 atoms", "program": "VASP 6.6.1 for the supercells and the alignment of the band edges, and our DFT code for the host's permittivities, gap in HSE06 and competing phases, with our own scripts for the search, the relaxations and the size correction", "known_error": "As it's run here, 16 levels of single donors were 0.12 eV from measured ones on average, or 39% of their mean depth. It gave no value for 4 more, which may be the harder ones. The tests of the method as it's run here weren't blind: the calculation, and our rules for which values count, were refined after results on those cases had been seen, though nothing was fitted to them. With earlier builds and no larger supercell, a blind test missed our pass mark on 20 donors, whose depths were 0.15 eV from measured ones on average (75% of the mean depth). Formation energies were checked only for 8 interstitial 3d metals in Si, and were 0.43 eV (16%) from measured ones on average, and mostly too low.", "formation_energies": "They are VASP's, all raised by 0.07 eV, which is our DFT code's difference from it on single points at a charge of +1, each with its own elements. That is because VASP's PAW files here are lighter. At a charge of −5 the shifted energy still lies about 0.22 eV above our DFT code's."}, "values": {"host_band_gap_in_HSE06_eV": 6.13, "stable_charges": [1, -1], "further_charges_may_be_stable": true, "transition_levels": [{"charges": "+1/-1", "above_valence_band_eV": 4.34, "below_conduction_band_eV": 1.79}], "formation_energy_with_fermi_level_at_valence_band_top_eV": {"+1": -1.66, "0": 3.11, "-1": 7.03}, "formation_energy_with_fermi_level_in_mid_gap_eV": 1.41, "growth_for_these_energies": {"favours_the_defect": "most", "chemical_potentials_from_elements_at_0_K_eV": {"P": 0.0, "Si": -1.6}, "in_equilibrium_with": ["N₂ gas at 1000 K and 1 bar", "elemental P"]}, "capture_of_a_carrier": {"charge_before": -1, "captures": "hole", "zero_phonon_line_eV": 3.92, "relaxation_energy_eV": 2.25, "mean_phonon_energy_meV": 54, "huang_rhys_factor": 41.2, "classical_barrier_to_nonradiative_capture_eV": 0.31, "emission_peak_if_radiative_eV": 1.67, "emission_width_at_300_K_eV": 0.93}}, "bader_charges": {"method": "Bader's partition of r²SCAN's density in our DFT code, on VASP's structures and spins, in units of e. They are usually much smaller than formal charges.", "by_the_cell's_charge": {"+1": {"guest": 3.62, "atom_that_it_replaces": 3.22, "nearest_neighbours": [{"element": "N", "count": 4, "mean_charge": -2.33, "in_the_perfect_crystal": -2.41}]}, "−1": {"guest": 2.17, "atom_that_it_replaces": 3.22, "nearest_neighbours": [{"element": "N", "count": 3, "mean_charge": -2.33, "in_the_perfect_crystal": -2.41}]}, "−3": {"guest": 0.78, "atom_that_it_replaces": 3.22, "nearest_neighbours": [{"element": "N", "count": 2, "mean_charge": -2.32, "in_the_perfect_crystal": -2.41}]}, "−5": {"guest": -0.57, "atom_that_it_replaces": 3.22, "nearest_neighbours": [{"element": "Si", "count": 1, "mean_charge": 3.03, "in_the_perfect_crystal": 3.22}, {"element": "N", "count": 1, "mean_charge": -2.26, "in_the_perfect_crystal": -2.41}]}}}, "second_code": {"method": "Our DFT code repeated the stable states in r²SCAN as single points on VASP's structures and spins, with its own PAW files and its own energies of the elements. It then searched each for a lower electronic state, with the spin free and the atoms held. The structures, the band edges, any change in a larger supercell and any hydrogen-like estimate are taken from the first calculation, so those aren't checked.", "levels_above_valence_band": {"(+1/−1)": {"VASP_eV": 4.34, "dft_eV": 4.33, "difference_as_percent_of_the_gap": -0.2}}, "formation_energy_from_the_elements_in_mid_gap": {"VASP_eV": 2.93, "dft_eV": 3.0, "difference_as_percent": 2.5}, "search_by_charge": {"+1": "It found no state more than 0.05 eV lower.", "−1": "It found no state more than 0.05 eV lower.", "−3": "It found no state more than 0.05 eV lower.", "−5": "It found no state more than 0.05 eV lower."}}, "g0w0": {"method": "Our DFT code ran G₀W₀ from r²SCAN, without spin–orbit coupling, on the host's own cell, with a k-mesh of 3×2×2, and on the defect's closed shells, with the supercell's 84 sites and one k-point. A closed shell's quasiparticle gives the level with the atoms held, and our own code corrects that for the cell's size, taking its charge as a point. VASP's energy of the relaxation that follows is added where an electron leaves, and subtracted where one arrives. A level that takes several electrons at once is the mean of its steps. These levels weren't converged in the cell's size or checked against measurements, and a d or f level can depend strongly on the functional from which G₀W₀ starts.", "host's_gap_eV": 6.94, "levels": {"(+1/−1)": {"r²SCAN's_level_as_percent_of_HSE06's_gap": 71, "G₀W₀'s_level_above_its_valence_band_eV": 4.63, "as_percent_of_its_gap": 67, "steps": [{"from_charge": 1, "to_charge": 0, "G₀W₀'s_level_with_the_atoms_held_eV": 6.43, "r²SCAN's_relaxation_energy_eV": 1.2, "change_in_a_larger_supercell_eV": 0.02}, {"from_charge": -1, "to_charge": 0, "G₀W₀'s_level_with_the_atoms_held_eV": 1.75, "r²SCAN's_relaxation_energy_eV": 2.25, "change_in_a_larger_supercell_eV": 0.03}]}}}}, "HSE06": {"method": {"name": "HSE06 supercell at one k-point, with the atoms relaxed from where r²SCAN left them after a search in PBEsol, and corrected for its size, with r²SCAN's changes of energy in a larger supercell of 168 atoms", "program": "Our DFT code, after the semilocal runs in VASP 6.6.1, with our own scripts for the search, the relaxations and the size correction", "known_error": "As it's run here, 19 levels of single donors were 0.10 eV from measured ones on average, or 32% of their mean depth. It gave no value for 1 more, which may be the harder ones. The tests of the method as it's run here weren't blind: the calculation, and our rules for which values count, were refined after results on those cases had been seen, though nothing was fitted to them. With an earlier build of VASP, no larger supercell and the atoms held, a blind test missed our pass mark on 20 donors, whose depths were 0.13 eV from measured ones on average (59% of the mean depth)."}, "values": {"host_band_gap_eV": 6.13, "stable_charges": null, "transition_levels": [{"charges": "+1/-1", "above_valence_band_eV": 4.25, "below_conduction_band_eV": 1.88}, {"charges": "-1/-3", "above_valence_band_eV": null, "below_conduction_band_eV": null}, {"charges": "-3/-5", "above_valence_band_eV": null, "below_conduction_band_eV": null}]}}, "DD-RSH-CAM": {"method": {"name": "DD-RSH-CAM supercell at one k-point, with the atoms relaxed from where r²SCAN left them after a search in PBEsol, and corrected for its size, with r²SCAN's changes of energy in a larger supercell of 168 atoms", "program": "Our DFT code, after the semilocal runs in VASP 6.6.1, with our own scripts for the search, the relaxations and the size correction", "known_error": "As it's run here, 20 levels of single donors were 0.15 eV from measured ones on average, or 50% of their mean depth, and mostly too deep. The tests of the method as it's run here weren't blind: the calculation, and our rules for which values count, were refined after results on those cases had been seen, though nothing was fitted to them. With an earlier build of VASP, no larger supercell and the atoms held, a blind test missed our pass mark on 17 donors, whose depths were 0.19 eV from measured ones on average (79% of the mean depth)."}, "values": {"host_band_gap_eV": 7.26, "stable_charges": null, "transition_levels": [{"charges": "+1/-1", "above_valence_band_eV": 4.97, "below_conduction_band_eV": 2.29}, {"charges": "-1/-3", "above_valence_band_eV": null, "below_conduction_band_eV": null}, {"charges": "-3/-4", "above_valence_band_eV": null, "below_conduction_band_eV": null}, {"charges": "-4/-5", "above_valence_band_eV": null, "below_conduction_band_eV": null}]}}}, "agreement": "This defect has no settled list of stable charges in HSE06 or DD-RSH-CAM, so the functionals aren't compared on those, or on whether it has donor or acceptor levels. The one level that can be compared is (+1/−1): r²SCAN, HSE06 and DD-RSH-CAM put it 71%, 69% and 68% of the way up their gaps, and differ by 3% of the gap. Levels that aren't settled in HSE06 and DD-RSH-CAM are left out of this comparison, and may differ more. These results aren't independent: the hybrids start from r²SCAN's structures and spins, or from each other's, and try no other charge, and r²SCAN takes HSE06's band edges.", "formation_energy_from_the_elements_in_mid_gap": {"about": "The guest comes from its element at 0 K, and any atom that it replaces returns to its own, so no compound limits their chemical potentials. The Fermi level is in the middle of HSE06's gap, and each method has its own lowest charge there. The elements have r²SCAN's structures and magnetic orders in each method, but for weak moments and moves worth under 0.05 eV, and any change that r²SCAN found in a larger supercell is added in each. Unless it's noted otherwise, the r²SCAN and rev-vdW-DF2 values are VASP's, shifted by our DFT code's difference from it on single points in r²SCAN. The HSE06 value comes from the same code and supercells as its levels, with no dispersion forces. The rev-vdW-DF2 value comes from single points in VASP on r²SCAN's structures and spins, at each charge within 0.5 eV of the lowest in r²SCAN. HSE06's and rev-vdW-DF2's formation energies haven't been checked against measurements.", "r²SCAN": {"program": "VASP, shifted towards our DFT code", "charge": 1, "energy_eV": 3.0}, "HSE06": {"program": "our DFT code", "charge": 1, "energy_eV": 2.95, "by_charge_with_fermi_level_at_valence_band_top_eV": {"+1": -0.12, "−1": 8.39}}, "rev-vdW-DF2": {"program": "VASP, shifted towards our DFT code", "charge": 1, "energy_eV": 3.0}, "agreement": {"on_the_sign": "they agree", "spread_eV": 0.05, "spread_as_percent_of_the_mean_size": 2}}, "explaining_quantities": {"about": "These are for the first supercell, and the charges that came out stable, except those whose energy is only an estimate. Each functional relaxes from the last one's structure, and stops once it's predicted to gain under 8 meV more (16 in r²SCAN, after its first step), so distances may be a few hundredths of an Å off its own minimum, or still the last one's. One k-point can split bonds that should be equal, by as much as 6% for a soft centre in a narrow gap, and so a splitting of that size doesn't show a real distortion. A guest's move off its site may be false too. Orbitals are Kohn–Sham ones at the supercell's one k-point, which misses the band edges, and count from that functional's own valence-band top with no correction for the cell's charge, so they aren't transition levels. The nearest atoms needn't all be bonded.", "host_band_edges_on_r²SCAN's_structure_with_the_mean_potentials_aligned": {"r²SCAN": {"valence_band_top_eV": 0.0, "conduction_band_bottom_eV": 5.33}, "HSE06": {"valence_band_top_eV": -0.71, "conduction_band_bottom_eV": 5.42}}, "host_static_permittivity_in_r²SCAN_principal_values": [7.6, 7.8, 7.8], "r²SCAN": {"moments_and_shares": "within VASP's atomic spheres", "nearest_atoms_of_the_replaced_atom_Å": {"N": [1.72, 1.73, 1.74, 1.74]}, "by_charge": {"+1": {"no_atom_moved_in_this_functional": true, "nearest_atoms_Å": {"N": [1.65, 1.65, 1.66, 1.67]}, "guest_off_its_site_Å": 0.01, "largest_move_of_a_host_atom_Å": 0.08, "the_cell's_moment_μB": 0, "highest_filled_orbital": {"eV": -0.2, "percent_on_the_guest": 0}, "lowest_empty_orbital": {"eV": 5.22, "percent_on_the_guest": 20}}, "-1": {"nearest_atoms_Å": {"N": [1.67, 1.68, 1.7], "Si": [2.44]}, "guest_off_its_site_Å": 0.94, "largest_move_of_a_host_atom_Å": 0.23, "the_cell's_moment_μB": 0, "highest_filled_orbital": {"eV": 1.27, "percent_on_the_guest": 32}, "lowest_empty_orbital": {"eV": 5.33, "percent_on_the_guest": 30}}, "-3": {"is_settled": false, "nearest_atoms_Å": {"N": [1.72, 1.81, 2.42], "Si": [2.42]}, "guest_off_its_site_Å": 0.89, "largest_move_of_a_host_atom_Å": 0.95, "the_cell's_moment_μB": 0, "highest_filled_orbital": {"eV": 2.48, "percent_on_the_guest": 40}, "lowest_empty_orbital": {"eV": 5.02, "percent_on_the_guest": 26}}, "-5": {"is_settled": false, "nearest_atoms_Å": {"N": [1.9, 2.53], "Si": [2.17, 2.39]}, "guest_off_its_site_Å": 0.95, "largest_move_of_a_host_atom_Å": 1.73, "the_cell's_moment_μB": 0, "highest_filled_orbital": {"eV": 2.55, "percent_on_the_guest": 45}, "lowest_empty_orbital": {"eV": 4.91, "percent_on_the_guest": 29}}}}, "HSE06": {"moments_and_shares": "Hirshfeld's and Voronoi's, in our DFT code", "nearest_atoms_of_the_replaced_atom_Å": {"N": [1.72, 1.73, 1.74, 1.74]}, "by_charge": {"+1": {"is_settled": false, "no_atom_moved_in_this_functional": true, "nearest_atoms_Å": {"N": [1.65, 1.65, 1.66, 1.67]}, "guest_off_its_site_Å": 0.01, "largest_move_of_a_host_atom_Å": 0.08, "the_cell's_moment_μB": 0, "highest_filled_orbital": {"eV": -0.2, "percent_on_the_guest": 0}, "lowest_empty_orbital": {"eV": 6.07, "percent_on_the_guest": 13}}, "-1": {"is_settled": false, "nearest_atoms_Å": {"N": [1.67, 1.68, 1.7], "Si": [2.42]}, "guest_off_its_site_Å": 0.95, "largest_move_of_a_host_atom_Å": 0.23, "the_cell's_moment_μB": 0, "highest_filled_orbital": {"eV": 1.31, "percent_on_the_guest": 30}, "lowest_empty_orbital": {"eV": 6.22, "percent_on_the_guest": 10}}, "-3": {"is_settled": false, "nearest_atoms_Å": {"N": [1.72, 1.8, 2.43], "Si": [2.42]}, "guest_off_its_site_Å": 0.88, "largest_move_of_a_host_atom_Å": 0.96, "the_cell's_moment_μB": 0, "highest_filled_orbital": {"eV": 2.65, "percent_on_the_guest": 39}, "lowest_empty_orbital": {"eV": 5.93, "percent_on_the_guest": 17}}, "-5": {"is_settled": false, "nearest_atoms_Å": {"N": [1.9, 2.55], "Si": [2.18, 2.41]}, "guest_off_its_site_Å": 0.94, "largest_move_of_a_host_atom_Å": 1.73, "the_cell's_moment_μB": 0, "highest_filled_orbital": {"eV": 2.81, "percent_on_the_guest": 43}, "lowest_empty_orbital": {"eV": 5.89, "percent_on_the_guest": 22}}}}, "DD-RSH-CAM": {"moments_and_shares": "Hirshfeld's and Voronoi's, in our DFT code", "nearest_atoms_of_the_replaced_atom_Å": {"N": [1.72, 1.73, 1.74, 1.74]}, "by_charge": {"+1": {"is_settled": false, "nearest_atoms_Å": {"N": [1.64, 1.65, 1.66, 1.66]}, "guest_off_its_site_Å": 0.01, "largest_move_of_a_host_atom_Å": 0.09, "the_cell's_moment_μB": 0, "highest_filled_orbital": {"eV": -0.2, "percent_on_the_guest": 0}, "lowest_empty_orbital": {"eV": 7.22, "percent_on_the_guest": 12}}, "-1": {"is_settled": false, "nearest_atoms_Å": {"N": [1.67, 1.68, 1.7], "Si": [2.42]}, "guest_off_its_site_Å": 0.96, "largest_move_of_a_host_atom_Å": 0.22, "the_cell's_moment_μB": 0, "highest_filled_orbital": {"eV": 1.42, "percent_on_the_guest": 30}, "lowest_empty_orbital": {"eV": 7.36, "percent_on_the_guest": 7}}, "-3": {"is_settled": false, "nearest_atoms_Å": {"N": [1.72, 1.8, 2.48], "Si": [2.43]}, "guest_off_its_site_Å": 0.87, "largest_move_of_a_host_atom_Å": 0.97, "the_cell's_moment_μB": 0, "highest_filled_orbital": {"eV": 2.94, "percent_on_the_guest": 41}, "lowest_empty_orbital": {"eV": 7.14, "percent_on_the_guest": 15}}, "-4": {"is_settled": false, "nearest_atoms_Å": {"N": [1.81, 1.97], "Si": [2.25, 2.46]}, "guest_off_its_site_Å": 0.92, "largest_move_of_a_host_atom_Å": 0.86, "the_cell's_moment_μB": 1, "moment_on_the_guest_μB": 0.49, "highest_filled_orbital": {"eV": 3.41, "percent_on_the_guest": 42}, "lowest_empty_orbital": {"eV": 6.45, "percent_on_the_guest": 41}}, "-5": {"is_settled": false, "nearest_atoms_Å": {"N": [1.9, 2.55], "Si": [2.18, 2.42]}, "guest_off_its_site_Å": 0.94, "largest_move_of_a_host_atom_Å": 1.73, "the_cell's_moment_μB": 0, "highest_filled_orbital": {"eV": 3.0, "percent_on_the_guest": 44}, "lowest_empty_orbital": {"eV": 7.02, "percent_on_the_guest": 21}}}}}, "structure": {"host": {"relaxed_in": "r²SCAN", "relaxed_by": "our DFT code", "cell": {"a": 7.753, "c": 5.62}, "sites": [["Si", "6c", 0.082, 0.5124, 0], ["Si", "6c", 0.0863, 0.8328, 0.2922], ["N", "2a", 0, 0, 0.2929], ["N", "2b", "1/3", "2/3", 0.9444], ["N", "6c", 0.0034, 0.6852, 0.0387], ["N", "6c", 0.0456, 0.3902, 0.2727]], "starting_structure": "a calculated one from the Materials Project"}, "defect_in_r²SCAN": {"supercell_vectors_Å": [[3.876, -6.714, 5.62], [-7.753, 0.0, 5.62], [-3.876, -6.714, -5.62]], "the_16_nearest_atoms_from_the_guest_by_charge_Å": {"+1": [["N", -0.12, -0.97, 1.32], ["N", -1.25, 1.08, 0.01], ["N", -0.06, -0.94, -1.37], ["N", 1.47, 0.79, -0.09], ["Si", 2.33, 0.57, -1.65], ["Si", 0.25, -2.71, 1.16], ["Si", 1.22, -2.16, -1.63], ["Si", -2.95, 0.53, 0.01], ["Si", -0.98, 2.83, 0.01], ["Si", -1.02, -0.56, -2.8], ["Si", -1.01, -0.56, 2.82], ["Si", 2.32, 1.68, 1.2], ["N", -3.0, -1.19, -0.1], ["N", -1.32, 1.14, -2.78], ["N", 1.4, -2.96, -0.1], ["N", -1.33, 1.13, 2.82]], "-1": [["N", -0.24, -1.51, 0.67], ["N", 1.47, 0.27, -0.76], ["N", -1.39, 0.63, -0.75], ["Si", -0.07, 1.56, 1.88], ["N", -1.49, 0.54, 2.15], ["Si", 2.35, 1.18, 0.47], ["Si", -1.16, -1.15, 2.14], ["N", -0.13, -1.53, -2.22], ["Si", -1.11, 2.36, -0.78], ["N", 1.61, 1.03, 2.04], ["N", -0.19, 2.78, 0.6], ["Si", -3.01, -0.02, -0.77], ["Si", 2.16, -0.04, -2.36], ["Si", 0.17, -3.19, 0.36], ["N", -0.2, 2.75, -2.2], ["N", -3.11, -1.75, -0.88]], "-3, not settled": [["N", -1.29, 0.84, -0.78], ["N", 1.63, 0.3, -0.72], ["N", 0.57, -1.86, 1.45], ["Si", 0.12, 1.55, 1.86], ["Si", -0.82, -1.15, 2.16], ["N", -1.28, 0.55, 2.25], ["N", 0.09, -1.63, -2.13], ["Si", -0.95, 2.49, -0.75], ["Si", 2.52, 1.14, 0.51], ["Si", -2.78, -0.01, -0.68], ["N", 0.0, 2.85, 0.66], ["N", 1.8, 1.02, 2.09], ["Si", 2.37, -0.04, -2.26], ["Si", 0.55, -3.31, 0.6], ["N", -2.85, -1.76, -0.82], ["N", 0.05, 2.77, -2.15]], "-5, not settled": [["N", 0.61, -1.35, -1.2], ["Si", -2.16, 0.06, 0.22], ["Si", -0.29, 2.37, 0.15], ["N", -1.67, 1.65, 0.96], ["N", 2.58, 0.43, 0.02], ["N", 1.01, -1.62, 1.9], ["Si", -0.23, -1.03, -2.63], ["N", -0.52, 0.66, -2.76], ["N", -2.37, -1.78, 0.04], ["N", -0.43, 0.6, 2.99], ["Si", -0.13, -1.08, 2.95], ["N", 0.7, 2.84, -1.31], ["N", 0.76, 2.79, 1.51], ["Si", 0.8, 1.78, -2.64], ["N", -3.02, 0.55, -1.28], ["Si", 1.94, -2.48, -1.35]]}}}, "notes": {"on all the methods": ["Charges from +1 to −5 were calculated, in a supercell of 84 atoms whose images lie 9.6 Å apart. There, at one mean-value k-point, away from Γ, VASP relaxed 176 defect structures with PBEsol, and then, with r²SCAN, the best at each charge that the defect held. A relaxation stops, often at its first step in the second functional, once it is predicted to gain under 4 meV more in the first or 8 meV in the second (16 after its first step), and that gain is counted. One that runs out of steps may have up to 50 meV left. The size correction (after Kumagai and Oba) uses a static permittivity of 7.6 to 7.8 by axis. Of the structures in PBEsol, 76 began from random distortions on the reported site, at charges of +1, 0, −1, −2, −3, −4 and −5. Where PBEsol left other forms near the best there, the lowest few were relaxed in r²SCAN too. Last, twelve in PBEsol began from the best structure of a nearby charge. That stage, with its finds carried to nearby charges, lowered the first supercell's own state by 0.24 eV at −5. Since the first supercell's size can decide between close structures, two more of them, at charges of −3 and −4, were relaxed in r²SCAN in a larger one too. So were three that came of relaxing a winner's structure at a nearby charge in the first supercell, at charges of −2, −3 and −5. For the charge −4 such a structure lies 0.12 eV (2% of HSE06's gap) below the earlier choice there, and 0.16 eV below it in the first supercell. It takes that one's place in both cells. A structure that was replaced didn't go on to the hybrids, in which it could be the lower. Each of two sites of Si had its own search through the charges. The numbers here are for the site Si2, on which the defect costs least in r²SCAN, to within 0.05 eV, at a charge of −1.", "The levels on the other site are only for information, and are from r²SCAN's energies in the first supercell, counted from HSE06's valence-band top. On Si1 it costs 0.07 eV less in mid-gap, and has (+1/−1) at 4.40 eV; (−1/−2) at 5.42 eV; (−2/−4) at 5.59 eV; (−4/−5) at 5.61 eV.", "Only the nearest neighbours are listed, so longer bonds may be left out.", "An element's sites are numbered in the order in which the structure lists them.", "Every value leaves out spin–orbit coupling, which in r²SCAN hardly changes the host's gap.", "The host was relaxed with its symmetry kept. On a coarser k-mesh that both codes took, VASP's gap with the supercell's PAW files differs from our DFT code's in HSE06 by +0.006 eV (+0.1%), and in DD-RSH-CAM by +0.043 eV (+0.6%). The conduction-band bottom is set by our DFT code's gap, so depths below it from VASP's cells would change by as much against VASP's own.", "DD-RSH-CAM's share of exact exchange comes from the electronic permittivity in r²SCAN, and wasn't made self-consistent. Fitted to the screening in the random-phase approximation on r²SCAN's bands, its inverse range is 1.46 Å⁻¹.", "The search can still miss a lower structure. In 91 settled defects of a random sample, twelve further random starting structures at each charge that they held lowered the least energy at some Fermi level by over 0.1 eV in 11, in r²SCAN's first supercell. The median of those falls was 0.4 eV (17% of the gap), and the largest 1.9 eV. Counting unstable charges too, 27 of 424 states fell by over 0.1 eV. This record's values include no such further random structures.", "At a charge of −5, the stage with random starts replaced the search's earlier state, for a gain of under 0.5 eV. That earlier state didn't go on to any larger supercell or hybrid, where it could be the lower. ", "To scale any error here, 0.1 eV is 1.6% of this crystal's gap in HSE06. The tests and other runs of ours that the methods' notes cite mostly used earlier builds of the programs."], "on r²SCAN": ["Aligned by the mean electrostatic potential, HSE06's valence-band top lies 0.71 eV below r²SCAN's, and its conduction-band bottom 0.09 eV above r²SCAN's, whose gap is 5.33 eV with the supercell's settings. Unless it is said below, a deep level stays put while those edges move, so its depth changes by that edge's shift.", "With r²SCAN, VASP also relaxed the states that are stable or nearly so in a larger supercell, of 168 atoms whose images lie 13.4 Å apart, and corrected them likewise. That changed their energies by −0.01 eV at +1, +0.01 eV at 0, +0.03 eV at −1, −0.06 eV at −2, +0.07 eV at −3, +0.16 eV at −4 and +0.06 eV at −5. The results include those changes, while the structures and the relaxation that follows a capture are the first cell's. Any other charge takes the change of the nearest one that was repeated, or of that one's earlier structure where the larger cell chose another. Counting from the valence-band top, and with the structures that the larger cell chose, the first cell alone gave (+1/−1) at 4.32 eV; (−1/−3) at 5.63 eV; (−3/−4) at 5.82 eV; (−4/−5) at 5.91 eV. Not all of that is settled.", "The level (+1/−1) takes more than one electron at once (negative U), and there the charge 0 lies 0.43 eV higher.", "At a charge of +1, it has 4 N at 1.66 Å, where Si had 4 N at 1.73 Å. At a charge of −1, it has 3 N at 1.67 to 1.70 Å, where Si had 4 N at 1.73 Å (of which 1 N is now 2.70 Å away), and lies 0.9 Å off the site. At a charge of −3, it has 2 N at 1.72 to 1.81 Å, where Si had 4 N at 1.73 Å (of which 2 N are now 2.42 to 2.69 Å away), and lies 0.9 Å off the site, and one N atom has moved 0.9 Å away from the defect's site. At a charge of −5, it has 1 N at 1.90 Å and 1 Si at 2.17 Å, where Si had 4 N at 1.73 Å (of which 3 N are now 2.53 to 2.69 Å away), and lies 1.0 Å off the site, and one N atom has moved 1.7 Å away from the defect's site.", "At a charge of −1 the defect can capture a hole from the valence-band top, which frees 3.92 eV. The atoms then move, by 4.6 amu^½ Å in mass-weighted distance, and give 2.25 eV to phonons, so the emission peaks at 1.67 eV. Of that relaxation, 0.22 eV is the correction for the cell's size, mostly for the ions' polarisation beyond it. The motion and its forces are only those within the cell. By the forces that set off that motion, the phonons' mean energy is 54 meV, and so the Huang–Rhys factor is 41. That makes the band 0.82 eV wide at half its height in the cold, and 0.93 eV at 300 K. The two states' parabolas cross 0.31 eV up, which is the classical barrier to capture without light. Any error in HSE06's gap passes into these energies. This capture is at the level (0/−1), 3.92 eV above the valence-band top and 2.22 eV below the conduction-band bottom. That isn't among the levels above, since the state at a charge of 0 misses being stable by 0.43 eV where it comes nearest. In that state, with one unpaired electron and 42% of the atoms' spin on one P, it has 4 N at 1.69 to 1.82 Å, where Si had 4 N at 1.73 Å, and lies 0.3 Å off the site. Stiff modes rule the phonons' mean energy, so the Huang–Rhys factor is a lower bound. The hole is taken from its band's edge, though by this method it first traps itself in this crystal, by perhaps 0.29 eV, which would lower the zero-phonon line by as much. In our tests of an earlier version of this method in GaN, emission peaks were 0.15 to 0.9 eV too low, or 4 to 26% of its gap.", "At a charge of −5 the correction for the cell's size is 5.3 eV. It takes the charge as a point, and hasn't been tested here at so high a charge, so what rests on that state is less sure than usual. The search stops at a charge of −5, though the defect may have room for more electrons. So a level may be missing, and the formation energy too high where the Fermi level is high.", "At a charge of −3, but for the move of the conduction-band bottom to HSE06's, electrons are bound hardly more deeply than in the perfect crystal, if at all, and may lie on the host. So that charge isn't counted. At a charge of −5, but for the move of the conduction-band bottom to HSE06's, electrons are bound hardly more deeply than in the perfect crystal, if at all, and may lie on the host. So that charge isn't counted. Whether a charge more negative than −1 is stable isn't known, since that turns on an energy that this method can't give.", "These numbers aren't settled, and are only for information. With the Fermi level at the valence-band top, the formation energy came out at 12.82 eV at a charge of −2, 18.33 eV at −3, 24.24 eV at −4 and 30.05 eV at −5. Counted from the valence-band top, the runs put the level (−1/−3) at 5.65 eV and the level (−3/−5) at 5.86 eV.", "N₂ is taken as no richer than at 1000 K and 1 bar, and all else is at 0 K. With the Fermi level less than 1.66 eV above the valence-band top its energy is below zero, so it would form until it had pushed the Fermi level back.", "HSE06 often makes so wide a gap too narrow, by a few tenths of an eV or, in the widest, by over 2 eV, so levels may lie further from one edge or both than is given, and one just inside the true gap may be missed. The edges' error also passes into the formation energies of charged states, and of those with a shallow or localised carrier.", "The chemical potentials rest on energies at 0 K in r²SCAN, by our DFT code, of the elements, the host and any competing phases, each relaxed within its symmetry and searched for lower magnetic states in small cells. Those phases were picked from lists of known and predicted crystals by earlier calculations and learned potentials' estimates, so one may have been missed. Unmeasured cells that seem to be only the host with a little of the guest weren't counted."], "on HSE06": ["Our DFT code then relaxed the perfect cell and seven of the defect's structures in HSE06, on the same lattice. The perfect cell's atoms moved by up to 0.01 Å, which gained 0.01 eV, and the defect's structures were given the same moves beforehand. The valence-band top and the gap of 6.13 eV are HSE06's by our DFT code for the crystal's own cell, whose atoms were relaxed likewise, but on a k-mesh and with its symmetry kept. That hardly changed the gap.", "The study in r²SCAN has these doubts. At a charge of −3, but for the move of the conduction-band bottom to HSE06's, electrons are bound hardly more deeply than in the perfect crystal, if at all, and may lie on the host. So that charge isn't counted. At a charge of −5, but for the move of the conduction-band bottom to HSE06's, electrons are bound hardly more deeply than in the perfect crystal, if at all, and may lie on the host. So that charge isn't counted. Whether a charge more negative than −1 is stable isn't known, since that turns on an energy that this method can't give. The hybrid started only from its structures, so a level beside a charge of −3 and −5 isn't settled here either.", "At each structure's end our DFT code searched for a lower electronic state, with the net spin free. The atoms were held in that search, so it can miss a state that is lower only once they have moved. For the states that count it found none more than 0.03 eV lower.", "With r²SCAN, VASP also relaxed the states that are stable or nearly so in a larger supercell, of 168 atoms whose images lie 13.4 Å apart, and corrected them likewise. That changed their energies by −0.01 eV at +1, +0.01 eV at 0, +0.03 eV at −1, −0.06 eV at −2, +0.07 eV at −3, +0.16 eV at −4 and +0.06 eV at −5. HSE06 wasn't run in that cell, and its energies at those charges are given the same changes. Any other charge takes the change of the nearest one that was repeated, or of that one's earlier structure where the larger cell chose another.", "As the Fermi level rises through the gap, the defect's charge seems to go from +1 to −1, then −3, then −5. (+1/−1) lies 4.25 eV above the valence-band top and 1.88 eV below the conduction-band bottom. It takes more than one electron at once (negative U), and there the charge 0 lies 0.55 eV higher. (−1/−3) isn't settled, and came out 5.51 eV above the valence-band top and 0.62 eV below the conduction-band bottom. It takes more than one electron at once (negative U), and there the charge −2 lies 0.31 eV higher. (−3/−5) isn't settled, and came out 5.92 eV above the valence-band top and 0.21 eV below the conduction-band bottom. It takes more than one electron at once, but there the charge −4 lies 0.08 eV higher, so near that a negative U isn't shown.", "Counting from the valence-band top, the study from r²SCAN's energies, in the same gap, has (+1/−1) at 4.35 eV; (−1/−3) at 5.65 eV; (−3/−5) at 5.86 eV. Not all of that study's levels are settled.", "At a charge of +1, it has 4 N at 1.66 Å, where Si had 4 N at 1.73 Å. At a charge of −1, it has 3 N at 1.67 to 1.70 Å, where Si had 4 N at 1.73 Å (of which 1 N is now 2.71 Å away), and lies 1.0 Å off the site. At a charge of −3, it has 2 N at 1.72 to 1.80 Å, where Si had 4 N at 1.73 Å (of which 2 N are now 2.43 to 2.69 Å away), and lies 0.9 Å off the site, and one N atom has moved 1.0 Å away from the defect's site. At a charge of −5, it has 1 N at 1.90 Å and 1 Si at 2.18 Å, where Si had 4 N at 1.73 Å (of which 3 N are now 2.55 to 2.69 Å away), and lies 0.9 Å off the site, and one N atom has moved 1.7 Å away from the defect's site.", "The defect's own relaxation in HSE06 gained 0.00 eV at +1, 0.00 eV at 0, 0.01 eV at −1, 0.02 eV at −2, 0.03 eV at −3, 0.02 eV at −4 and 0.01 eV at −5.", "The following capture's numbers are only for information, and aren't settled, since one of its two states isn't counted as stable. At a charge of −3 the defect can capture a hole from the valence-band top, which frees 5.20 eV. The atoms then move, by 4.8 amu^½ Å in mass-weighted distance, and give 1.52 eV to phonons, so the emission peaks at 3.68 eV. Of that relaxation, 0.17 eV is the correction for the cell's size, mostly for the ions' polarisation beyond it. The motion and its forces are only those within the cell. Any error in HSE06's gap passes into these energies. So this capture's relaxation probably includes a step from one well to another, which one pair of parabolas doesn't describe, and no phonon energy, Huang–Rhys factor, barrier or width is given. This capture is at the level (−2/−3), 5.20 eV above the valence-band top and 0.93 eV below the conduction-band bottom. That isn't among the levels above, since the state at a charge of −2 misses being stable by 0.31 eV where it comes nearest. In that state, with one unpaired electron and 41% of the atoms' spin on one P, it has 3 N at 1.77 to 1.90 Å, where Si had 4 N at 1.73 Å (of which 1 N is now 2.62 Å away), and lies 0.8 Å off the site.", "That near the conduction-band bottom, and at so high a charge, (−3/−5) may not lie in the gap at all, given the error of the correction for the cell's size. At a charge of −5 the correction for the cell's size is 5.6 eV. It takes the charge as a point, and hasn't been tested here at so high a charge, so what rests on that state is less sure than usual. The search stops at a charge of −5, though the defect may have room for more electrons. So a level may be missing where the Fermi level is high.", "HSE06 often makes so wide a gap too narrow, by a few tenths of an eV or, in the widest, by over 2 eV, so levels may lie further from one edge or both than is given, and one just inside the true gap may be missed."], "on DD-RSH-CAM": ["Our DFT code then relaxed the perfect cell and seven of the defect's structures in DD-RSH-CAM, on the same lattice. The perfect cell's atoms moved by up to 0.02 Å, which gained 0.04 eV, and the defect's structures were given the same moves beforehand. The valence-band top and the gap of 7.26 eV are DD-RSH-CAM's by our DFT code for the crystal's own cell, whose atoms were relaxed likewise, but on a k-mesh and with its symmetry kept. That widened the gap by 0.02 eV. DD-RSH-CAM's share of exact exchange falls from 100% at short range to 25% at long range, which is the inverse of the crystal's electronic permittivity, and is half way between at 0.3 Å.", "The study in r²SCAN has these doubts. At a charge of −3, but for the move of the conduction-band bottom to HSE06's, electrons are bound hardly more deeply than in the perfect crystal, if at all, and may lie on the host. So that charge isn't counted. At a charge of −5, but for the move of the conduction-band bottom to HSE06's, electrons are bound hardly more deeply than in the perfect crystal, if at all, and may lie on the host. So that charge isn't counted. Whether a charge more negative than −1 is stable isn't known, since that turns on an energy that this method can't give. The hybrid started only from its structures, so a level beside a charge of −3 and −5 isn't settled here either.", "At each structure's end our DFT code searched for a lower electronic state, with the net spin free. The atoms were held in that search, so it can miss a state that is lower only once they have moved. For the states that count it found none more than 0.03 eV lower.", "With r²SCAN, VASP also relaxed the states that are stable or nearly so in a larger supercell, of 168 atoms whose images lie 13.4 Å apart, and corrected them likewise. That changed their energies by −0.01 eV at +1, +0.01 eV at 0, +0.03 eV at −1, −0.06 eV at −2, +0.07 eV at −3, +0.16 eV at −4 and +0.06 eV at −5. DD-RSH-CAM wasn't run in that cell, and its energies at those charges are given the same changes. Any other charge takes the change of the nearest one that was repeated, or of that one's earlier structure where the larger cell chose another.", "As the Fermi level rises through the gap, the defect's charge seems to go from +1 to −1, then −3, then −4, then −5. (+1/−1) lies 4.97 eV above the valence-band top and 2.29 eV below the conduction-band bottom. It takes more than one electron at once (negative U), and there the charge 0 lies 0.57 eV higher. (−1/−3) isn't settled, and came out 6.22 eV above the valence-band top and 1.04 eV below the conduction-band bottom. It takes more than one electron at once (negative U), and there the charge −2 lies 0.29 eV higher. (−3/−4) isn't settled, and came out 6.65 eV above the valence-band top and 0.61 eV below the conduction-band bottom. (−4/−5) isn't settled, and came out 6.73 eV above the valence-band top and 0.53 eV below the conduction-band bottom.", "Counting from the valence-band top, the study from r²SCAN's energies, in HSE06's gap of 6.1 eV, has (+1/−1) at 4.35 eV; (−1/−3) at 5.65 eV; (−3/−5) at 5.86 eV. That puts (+1/−1) 1.79 eV, (−1/−3) 0.48 eV and (−3/−5) 0.27 eV below HSE06's conduction-band bottom. Not all of that study's levels are settled.", "At a charge of +1, it has 4 N at 1.65 Å, where Si had 4 N at 1.73 Å. At a charge of −1, it has 3 N at 1.67 to 1.70 Å, where Si had 4 N at 1.73 Å (of which 1 N is now 2.73 Å away), and lies 1.0 Å off the site. At a charge of −3, it has 2 N at 1.72 to 1.80 Å, where Si had 4 N at 1.73 Å (of which 2 N are now 2.48 to 2.71 Å away), and lies 0.9 Å off the site, and one N atom has moved 1.0 Å away from the defect's site. At a charge of −4, with one unpaired electron and 49% of the atoms' spin on one P, it has 2 N at 1.81 to 1.97 Å, where Si had 4 N at 1.73 Å (of which 2 N are now 2.53 to 2.57 Å away), and lies 0.9 Å off the site, and one Si atom has moved 0.9 Å towards the defect's site. At a charge of −5, it has 1 N at 1.90 Å and 1 Si at 2.18 Å, where Si had 4 N at 1.73 Å (of which 3 N are now 2.55 to 2.70 Å away), and lies 0.9 Å off the site, and one N atom has moved 1.7 Å away from the defect's site.", "The defect's own relaxation in DD-RSH-CAM gained 0.01 eV at +1, 0.01 eV at 0, 0.02 eV at −1, 0.03 eV at −2, 0.07 eV at −3, 0.07 eV at −4 and 0.03 eV at −5.", "The following capture's numbers are only for information, and aren't settled, since one of its two states isn't counted as stable. At a charge of −3 the defect can capture a hole from the valence-band top, which frees 5.93 eV. The atoms then move, by 4.8 amu^½ Å in mass-weighted distance, and give 1.52 eV to phonons, so the emission peaks at 4.41 eV. Of that relaxation, 0.16 eV is the correction for the cell's size, mostly for the ions' polarisation beyond it. The motion and its forces are only those within the cell. Any error in DD-RSH-CAM's gap passes into these energies. So this capture's relaxation probably includes a step from one well to another, which one pair of parabolas doesn't describe, and no phonon energy, Huang–Rhys factor, barrier or width is given. This capture is at the level (−2/−3), 5.93 eV above the valence-band top and 1.33 eV below the conduction-band bottom. That isn't among the levels above, since the state at a charge of −2 misses being stable by 0.29 eV where it comes nearest. In that state, with one unpaired electron and 42% of the atoms' spin on one P, it has 3 N at 1.77 to 1.90 Å, where Si had 4 N at 1.73 Å (of which 1 N is now 2.66 Å away), and lies 0.8 Å off the site.", "At a charge of −5 the correction for the cell's size is 5.6 eV. It takes the charge as a point, and hasn't been tested here at so high a charge, so what rests on that state is less sure than usual. The search stops at a charge of −5, though the defect may have room for more electrons. So a level may be missing where the Fermi level is high."]}, "run_times": ["HSE06 single point, with a search for lower states, in our DFT code, 2 runs (84 atoms): 182 to 330 s each on 8 vCPUs (AMD EPYC, Intel Xeon).", "HSE06 relaxation, with a search for lower states, in our DFT code, 8 runs (84 atoms): 106 to 652 s each on 8 vCPUs (AMD EPYC, Intel Xeon).", "HSE06 band edges of the host in our DFT code (28 atoms): 16 s on 16 vCPUs (AMD EPYC).", "HSE06 relaxation of the host's own cell in our DFT code (28 atoms): 45 s on 8 vCPUs (AMD EPYC).", "HSE06 band edges of the host in our DFT code (28 atoms): 135 s on 8 vCPUs (Intel Xeon).", "DD-RSH-CAM single point, with a search for lower states, in our DFT code, 2 runs (84 atoms): 237 to 564 s each on 8 vCPUs (AMD EPYC, Intel Xeon).", "DD-RSH-CAM relaxation, with a search for lower states, in our DFT code, 8 runs (84 atoms): 117 to 1,838 s each on 8 vCPUs (AMD EPYC, Intel Xeon).", "DD-RSH-CAM band edges of the host in our DFT code (28 atoms): 34 s on 16 vCPUs (AMD EPYC).", "DD-RSH-CAM relaxation of the host's own cell in our DFT code (28 atoms): 90 s on 8 vCPUs (AMD EPYC).", "DD-RSH-CAM band edges of the host in our DFT code (28 atoms): 92 s on 8 vCPUs (AMD EPYC).", "HSE06 single point of a reference in our DFT code, 2 runs (2 to 4 atoms): 13 to 54 s each on 8 vCPUs (AMD EPYC, Intel Xeon).", "r²SCAN single point, with a search for lower states, in our DFT code, 5 runs (84 atoms): 33 to 94 s each on 8 vCPUs (AMD EPYC, Intel Xeon).", "r²SCAN single point of a reference in our DFT code, 2 runs (2 to 4 atoms): 3 to 4 s each on 8 vCPUs (AMD EPYC).", "G₀W₀ of the host in our DFT code (28 atoms): 11 s on 16 vCPUs (AMD EPYC).", "G₀W₀ of a doped supercell in our DFT code, 4 runs (84 atoms): 55 to 340 s each on 16 vCPUs (Intel Xeon)."]}